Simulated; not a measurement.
{"formula": "KMn2VCl8", "space_group": "C2/m", "property": "refractive index and optical absorption", "method": {"name": "r²SCAN+U+rVV10 by independent particles, moved to HSE06's gap, without excitons, local fields, phonons or spin–orbit coupling", "program": "dft", "known_error": "We have no test on magnets, and in our tests on 54 other crystals with direct gaps over 1.2 eV, it missed the refractive index measured below the gap by 3% on average."}, "notes": ["In a magnet one shift for all transitions is crude, and those within an ion's own shell, which colour many such crystals, are missing.", "The onsets share the error of HSE06's gap. In our tests on 44 magnetic insulators of 3d metals, HSE06 missed the measured gap, mostly an edge of absorption, by 0.7 eV on average, and was usually too wide.", "The remaining notes are on the crystal's structure and ground state.", "In our tests on five chlorides and bromides, the gap in r²SCAN with a U was up to 1.5 eV too narrow.", "r²SCAN+U+rVV10 can choose the wrong magnetic order, or give one to a crystal that really has none."], "caution": "Some of these results are doubtful; see the notes after them.", "structure": {"cell": {"a": 9.395, "b": 7.726, "c": 8.502, "beta": 103.15}, "sites": [["K", "2a", 0, 0, 0], ["Mn", "4i", 0.4436, 0, 0.7685], ["V", "2c", 0, 0, 0.5], ["Cl", "4i", 0.2537, 0, 0.5111], ["Cl", "4i", 0.3254, 0, 0.9908], ["Cl", "8j", 0.0383, 0.2173, 0.7092]], "relaxed_in": "r²SCAN+U+rVV10 (U = 1.7 eV on Mn and 1 eV on V)", "starting_structure": "a calculated one from the Alexandria database"}, "values": {"refractive_index_at_long_wavelengths": 1.81, "electronic_permittivity": 3.28, "refractive_index_at_589_nm": 1.86, "refractive_index_at_589_nm_by_polarisation": {"at 38° from c": 1.83, "at 39° from b": 1.87, "at 28° from a": 1.89}, "birefringence_at_long_wavelengths": 0.037, "birefringence_at_589_nm": 0.055, "abbe_number": null, "onset_of_direct_absorption_at_1_per_μm_eV": 2.78, "onset_above_band_gap_eV": 0.08, "onset_of_direct_absorption_at_10_per_μm_eV": 4.8, "direct_absorption_at_589_nm_per_μm": 0, "efficiency_of_an_ideal_solar_cell_0.5_μm_thick_by_direct_absorption_percent": 5.1}, "ground_state": {"method": "r²SCAN+U+rVV10", "program": "dft", "energy_above_hull_meV_per_atom": 83, "magnetic_order": "antiferromagnetic"}, "notes_on_the_results": {"notes": ["Every transition is moved up by 1.17 eV, which makes the least direct gap 2.72 eV, as in HSE06. The band gap in HSE06 is 2.70 eV, and without phonons nothing is absorbed between the two.", "The transition across r²SCAN+U+rVV10's least direct gap is forbidden or nearly so: its Kane energy 2|p|²/m is under 0.01 eV. No transition at that point up to 3.0 eV higher has a mean Kane energy of 1 eV.", "Some polarisation reaches 1 per μm at 2.74 eV, but from 3.11 to 3.29 eV none does, and only at 3.69 eV do they all. The first polarisation lies at 16° from a and the last at 14° from c, 85° apart. In between, the strongest absorption falls back to 0.00 per μm, at 3.20 eV.", "Up to 10 eV, the mean ε₂, smoothed by 0.1 eV, has peaks of 0.76 at 3.8 eV and 2.3 at 7.6 eV.", "The mean index rises by 0.0496 from 656 to 486 nm, for an Abbe number of 17.4, which doesn't count, since the crystal absorbs at or near those wavelengths.", "Sunlight (AM1.5G) offers 4.0 mA/cm² above the band gap of 2.70 eV, of which a film 500 nm thick on a mirror, with no reflection at its front, absorbs 2.3. With only the radiative loss of a perfect absorber with that gap, a film's efficiency would be 5.1%.", "A weaker band lies below the main absorption, and the onset at 1 per μm may be either's."]}, "run_times": {"this_property": ["HSE06 single point with band energies (24 atoms, 16 k-points, bands at 4 k-points, spin-polarised): 47 s on 32 vCPUs (AMD EPYC).", "r²SCAN+U+rVV10 single point with independent-particle optics (24 atoms, 72 k-points, 247 bands, k·p interpolation between the k-points, spin-polarised): 95 s on 16 vCPUs (AMD EPYC).", "r²SCAN+U+rVV10 single point with independent-particle optics (24 atoms, 72 k-points, 1 k-point for the optics, 72 empty bands, spin-polarised): 76 s on 16 vCPUs (AMD EPYC).", "Together these used 71 vCPU-minutes."]}}